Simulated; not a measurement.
{"formula": "Cu4O3", "space_group": "I4_1/amd", "property": "phonon spectrum", "method": {"name": "harmonic phonons by finite displacements in r²SCAN", "program": "The DFT code for the forces and phonopy 4.13 for the interpolation, with our own scripts for the force constants and sums", "known_error": "In our tests of r²SCAN on magnetic insulators, mostly with a U, the highest optical frequency at Γ, without any longitudinal shift, was typically 1% from the measured one and at worst 35% (17 crystals), and the entropy, which lacks the spins' part, up to 22% too low (4)."}, "notes": ["The force constants are from frozen waves at 5 distinct wavevectors, on a superlattice that is at least 11 Å across.", "Its magnetic state has less symmetry than its space group, as has any distortion that comes with it, which can split modes, and where it makes two kinds of one named point, the softer is listed.", "The LO–TO splitting is from Born charges and ε∞ found by perturbation theory with PBEsol+U, on the crystal as relaxed in PBEsol+U, with a U of 7 eV on Cu, so the longitudinal modes and the highest frequency are less sure than the rest.", "The sums over the modes are given whether or not the crystal survives to each temperature, and leave out anharmonicity, thermal expansion and the spins' part.", "An instability between the calculated wavevectors could be missed, as could a weak one to a uniform strain.", "The Debye temperature is that of a Debye spectrum with the same mean frequency, and can lie far from the usual one, which rests on the sound waves.", "The dispersion's lines are in the reciprocal axes of the conventional cell, and run from Γ up to the wave that doubles the primitive cell. A point with * is interpolated, which is least sure for the lowest branches, and can make a real mode imaginary. At ζ = 0 the longitudinal modes have their shift for that direction. The moments make some equivalent directions unlike. Each line is only one of those, and its indices don't say which.", "Wavevectors q are in the reciprocal axes of the conventional cell.", "The remaining notes are on the crystal's structure and ground state.", "r²SCAN binds monovalent Cu in oxides too weakly against divalent Cu and the metal, by about 0.1 eV for each Cu atom in our test against measurement. So it makes Cu₂O unstable against CuO and Cu, though the real one is stable.", "r²SCAN can choose the wrong magnetic order, or give one to a crystal that really has none."], "caution": "The crystal's structure or ground state is in some doubt; see the notes after the results.", "structure": {"origin_choice": 2, "cell": {"a": 5.799, "c": 9.846}, "sites": [["Cu", "8c", 0, 0, 0], ["Cu", "8d", 0, 0, 0.5], ["O", "4a", 0, 0.75, 0.125], ["O", "8e", 0, 0.25, 0.1366]], "relaxed_in": "r²SCAN", "starting_structure": "a measured one from the Crystallography Open Database"}, "values": {"has_imaginary_modes": false, "highest_frequency_cm-1": 668, "optical_frequencies_at_gamma_cm-1": [58, 60, 73, 102, 103, 104, 113, 123, 124, 133, 134, 144, 164, 167, 168, 198, 206, 231, 311, 311, 316, 324, 361, 449, 466, 466, 468, 478, 526, 530, 530, 536, 554, 597, 620, 624, 629, 629, 668], "frequencies_at_zone_boundary_cm-1": {"q = (0, 0, 1)": [38, 38, 59, 61, 90, 91, 98, 98, 114, 115, 118, 118, 127, 129, 131, 131, 182, 187, 199, 203, 237, 237, 304, 310, 373, 375, 425, 426, 492, 503, 519, 536, 544, 549, 550, 550, 576, 576, 617, 617, 654, 663], "q = (1/2, 0, 1/2)": [45, 45, 68, 72, 94, 95, 96, 102, 108, 114, 119, 137, 142, 143, 148, 151, 164, 178, 194, 203, 215, 278, 280, 323, 346, 389, 433, 447, 483, 492, 516, 518, 531, 534, 547, 574, 578, 606, 612, 623, 646, 653], "q = (1/2, 1/2, 0)": [77, 78, 80, 82, 99, 100, 101, 102, 108, 110, 116, 117, 129, 130, 147, 148, 187, 193, 231, 235, 235, 240, 258, 265, 404, 410, 413, 417, 486, 491, 517, 534, 534, 541, 561, 561, 590, 590, 606, 610, 646, 650]}, "dispersion_cm-1": {"(ζ, 0, 0)": {"ζ = 0": [0, 0, 0, 58, 60, 73, 102, 103, 104, 113, 123, 124, 133, 134, 144, 164, 167, 168, 199, 207, 231, 311, 311, 316, 324, 361, 449, 466, 468, 478, 485, 526, 530, 530, 540, 561, 597, 620, 624, 629, 647, 668], "ζ = 1/2*": [34, 53, 57, 79, 88, 100, 105, 106, 107, 112, 117, 119, 126, 142, 154, 154, 163, 188, 195, 208, 232, 269, 273, 321, 345, 391, 433, 447, 483, 492, 501, 527, 539, 542, 551, 559, 582, 602, 609, 623, 643, 659], "ζ = 1": [38, 38, 59, 61, 90, 91, 98, 98, 114, 115, 118, 118, 127, 129, 131, 131, 182, 187, 199, 203, 237, 237, 304, 310, 373, 375, 425, 426, 492, 503, 519, 536, 544, 549, 550, 550, 576, 576, 617, 617, 654, 663]}, "(ζ, ζ, 0)": {"ζ = 0": [0, 0, 0, 58, 60, 73, 102, 103, 104, 113, 123, 124, 133, 134, 144, 164, 167, 168, 198, 207, 231, 311, 311, 316, 324, 361, 449, 466, 468, 478, 485, 526, 530, 530, 536, 565, 597, 620, 624, 629, 648, 668], "ζ = 1/4*": [33, 60, 73, 75, 77, 91, 99, 106, 108, 110, 124, 127, 128, 134, 143, 156, 167, 181, 199, 216, 217, 285, 294, 326, 348, 353, 451, 464, 473, 476, 495, 528, 541, 543, 545, 555, 586, 612, 612, 634, 636, 662], "ζ = 1/2": [77, 78, 80, 82, 99, 100, 101, 102, 108, 110, 116, 117, 129, 130, 147, 148, 187, 193, 231, 235, 235, 240, 258, 265, 404, 410, 413, 417, 486, 491, 517, 534, 534, 541, 561, 561, 590, 590, 606, 610, 646, 650]}, "(0, 0, ζ)": {"ζ = 0": [0, 0, 0, 58, 60, 73, 102, 103, 104, 113, 123, 124, 133, 134, 144, 164, 167, 167, 198, 206, 232, 311, 311, 316, 327, 361, 449, 466, 466, 468, 478, 526, 530, 530, 536, 554, 620, 623, 629, 629, 644, 668], "ζ = 1/2*": [24, 26, 57, 58, 76, 94, 106, 108, 109, 114, 115, 115, 131, 139, 146, 146, 147, 173, 190, 197, 235, 292, 309, 338, 340, 340, 447, 449, 482, 491, 495, 525, 531, 534, 543, 551, 583, 623, 623, 633, 648, 660], "ζ = 1": [38, 38, 59, 61, 90, 91, 98, 98, 114, 115, 118, 118, 127, 129, 131, 131, 182, 187, 199, 203, 237, 237, 304, 310, 373, 375, 425, 426, 492, 503, 519, 536, 544, 549, 550, 550, 576, 576, 617, 617, 654, 663]}}, "density_of_states": {"bin_width_cm-1": 40, "percent_of_modes": [1, 8, 17, 12, 6, 5, 4, 3, 3, 3, 3, 3, 6, 11, 5, 6, 5]}, "mean_frequency_cm-1": 311, "mean_frequency_by_element_cm-1": {"Cu": 184, "O": 479}, "debye_temperature_of_the_mean_frequency_K": 596, "widest_gap_cm-1": 0, "zero_point_energy_meV_per_atom": 57.8, "vibrational_free_energy_meV_per_atom": {"50 K": 57, "100 K": 55, "200 K": 41, "298 K": 20, "600 K": -83, "1000 K": -276}, "vibrational_entropy_J_per_K_mol_atoms": {"50 K": 2.7, "100 K": 8.1, "200 K": 17.3, "298 K": 24.6, "600 K": 40.0, "1000 K": 52.2}, "isochoric_heat_capacity_J_per_K_mol_atoms": {"50 K": 5.2, "100 K": 10.4, "200 K": 16.5, "298 K": 19.9, "600 K": 23.4, "1000 K": 24.4}, "isochoric_specific_heat_at_298_K_J_per_g_K": 0.462, "mean_on_site_force_constant_N_per_m": {"Cu": 199, "O": 238}, "rms_displacement_along_one_axis_at_298_K_Å": {"Cu": 0.107, "O": 0.098}, "rms_displacement_along_one_axis_at_0_K_Å": {"Cu": 0.047, "O": 0.055}, "rms_displacement_by_axis_at_298_K_Å": {"Cu": {"c": 0.103, "perpendicular to c": 0.108}, "O": {"c": 0.087, "perpendicular to c": 0.103}}}, "measured": ["Measured on Cu4O3 (I41/amd): highest zone-centre phonon 651 cm⁻¹ (film, micro-Raman)."], "ground_state": {"method": "r²SCAN", "program": "dft", "energy_above_hull_meV_per_atom": 13, "magnetic_order": "antiferromagnetic"}, "notes_on_the_results": {"notes": ["The optical frequencies at Γ are without the shift of the longitudinal modes, which takes none above the highest.", "The zone's boundary is listed only where a wave doubles the cell. The softest mode there has 82% of its kinetic energy on Cu and 18% on O, and moves the atoms mostly perpendicular to c. Cu moves furthest.", "The spectrum has no gap wider than 6 cm⁻¹.", "The forces are those of its calculated antiferromagnetic order at 0 K.", "The remaining notes are on the crystal's structure and ground state.", "In its magnetic order, a distortion strains the crystal by up to 0.4% and shifts atoms by up to 0.02 Å, which is averaged out in the structure that is given.", "Without a U, the gap in r²SCAN of a compound with moments on an open d shell can be several times too narrow."]}, "run_times": {"this_property": ["r²SCAN single point, 101 runs (spin-polarised): from 55 s (28 atoms, 256 k-points) to 7.2 min (56 atoms, 128 k-points) on 16 vCPUs, summing to 7.0 h.", "PBEsol+U single point, 2 runs (28 atoms, 32 k-points, spin-polarised): 25 s each on 4 vCPUs (AMD EPYC).", "PBEsol+U single point (28 atoms, 128 k-points, spin-polarised): 17 s on 16 vCPUs (AMD EPYC).", "PBEsol+U search for the lowest filling of the orbitals (28 atoms, 8 k-points, spin-polarised, light settings): 32 s on 4 vCPUs (AMD EPYC).", "PBEsol+U relaxation (28 atoms, 32 k-points, spin-polarised, 6 steps): 21 s on 16 vCPUs (AMD EPYC).", "PBEsol+U single point with band energies, 3 runs (28 atoms, 128 k-points, spin-polarised): from 22 s (bands at 7 k-points) to 56 s (bands at 58 k-points) on 16 vCPUs (AMD EPYC), summing to 1.7 min.", "PBEsol+U DFPT permittivity and Born charges with their ground state (28 atoms, 60 k-points, 160-point k-mesh for the field's response in a reduced basis, spin-polarised): 9.8 min on 32 vCPUs (AMD EPYC).", "phonopy, phonon spectrum and thermal properties from given force constants (14 atoms): 9 s on 4 vCPUs (Intel Xeon).", "phonopy, phonon density of states from given force constants (14 atoms): 2 s on 4 vCPUs (AMD EPYC).", "phonopy, phonon dispersion from given force constants (14 atoms): 2 s on 4 vCPUs (AMD EPYC).", "Together these used 118 vCPU-hours."]}}